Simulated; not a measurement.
{"formula": "LaPuH2Cl4", "space_group": "P-6m2", "property": "relaxed structure and formation energy", "method": {"name": "r²SCAN+rVV10", "program": "dft", "known_error": "On compounds of Pa to Cm in our tests, with or without rVV10, it missed over 50 measured formation enthalpies by 0.07 to 0.08 eV per atom and 147 volumes by 2.2% on average."}, "notes": ["A learned potential took the relaxation's first steps, and DFT finished it. No distortion of lower symmetry was looked for, except any that an order of spins or orbitals brings, so the crystal may be unstable against one.", "The values with spin–orbit coupling rest on a further run, with no atom moved and the spins started along c. All the others leave it out. With Pa to Cm we haven't tested the coupling's effect on the formation energy against measurement, and it can differ much between functionals and between programs.", "The hull is built from a list of measured and predicted phases of these elements, in the same method. Most of those were relaxed by a learned potential and then loosely by DFT, which in a few left the potential's cell as it was.", "In our tests the cohesive energies of Th to Cm missed by up to 1 eV per atom.", "The density takes Pu's mass number as 244.", "The formation energy leaves out zero-point energy, which matters with so much hydrogen.", "A label such as H1 counts that element's sites, in the structure's order.", "Our list of phases has no other structure of this formula, so none was compared.", "A partly filled 5f shell has several states in r²SCAN, and a calculation can end in one that is up to 0.1 eV per atom above the lowest, with another gap and another ranking of the magnetic orders.", "The moments on plutonium are the spins alone, without the orbital moment, which opposes the spin and is usually as large or larger. The real moments on plutonium, and their order, may be quite different, or they may vanish. With five 5f electrons plutonium's real moment is about 1 μB at most, and with six it is zero, so a larger spin here doesn't mean a larger real moment.", "Plutonium has no stable isotope, so this crystal is radioactive.", "Its gap is called direct or indirect in the zone of the magnetic cell, which is 4 times as large as the crystal's primitive cell and folds its bands. r²SCAN puts the filled 5f levels of plutonium too high and the empty ones too low, so the real gap may be much wider than r²SCAN's, as it was by 1.5 to 2 eV in our tests of three dioxides.", "With spin–orbit coupling a gap in r²SCAN+rVV10 is usually too narrow, so it needn't be nearer the real one than the gap without.", "r²SCAN+rVV10 can choose the wrong magnetic order, or give one to a crystal that really has none."], "caution": "Some of these results are doubtful; see the notes after them.", "structure": {"cell": {"a": 3.959, "c": 12.826}, "sites": [["La", "1a", 0, 0, 0], ["Pu", "1b", 0, 0, 0.5], ["H", "1c", "1/3", "2/3", 0], ["H", "1f", "2/3", "1/3", 0.5], ["Cl", "2h", "1/3", "2/3", 0.3652], ["Cl", "2i", "2/3", "1/3", 0.1408]], "relaxed_in": "r²SCAN+rVV10", "before_relaxation": {"source": "a calculated one from the Open Quantum Materials Database", "space_group": "P-6m2", "cell": {"a": 3.95, "c": 13.242}, "sites": [["La", "1a", 0, 0, 0], ["Pu", "1b", 0, 0, 0.5], ["H", "1c", "1/3", "2/3", 0], ["H", "1f", "2/3", "1/3", 0.5], ["Cl", "2h", "1/3", "2/3", 0.3695], ["Cl", "2i", "2/3", "1/3", 0.1367]]}}, "values": {"formation_energy_eV_per_atom": -2.018, "energy_above_hull_meV_per_atom": 40, "cohesive_energy_eV_per_atom": 4.25, "band_gap_eV": 0.9, "gap_is_direct": true, "least_direct_gap_eV": 0.9, "density_g_per_cm3": 5.02, "volume_Å3_per_atom": 21.76, "magnetic_order": "antiferromagnetic", "kind_of_order_is_decided_in_this_method": false, "net_moment_μB_per_formula_unit": 0.0, "formation_energy_with_spin_orbit_eV_per_atom": -2.006, "band_gap_with_spin_orbit_eV": 0.55, "dimensions_of_bonding": 2, "is_polar": false, "nearest_neighbours_Å": {"La–H": 2.29, "Pu–H": 2.29, "Pu–Cl": 2.87, "La–Cl": 2.91}, "neighbours": {"La": "3 H at 2.29 Å and 6 Cl at 2.91 Å", "Pu": "3 H at 2.29 Å and 6 Cl at 2.87 Å", "H1": "3 La at 2.29 Å", "H2": "3 Pu at 2.29 Å", "Cl1": "3 Pu at 2.87 Å", "Cl2": "3 La at 2.91 Å"}, "shortest_distances_of_other_pairs_Å": {"La–La": 3.96, "Pu–Pu": 3.96}, "lowest_mixture_of_other_formulas": [{"formula": "LaCl3", "space_group": "P6_3/m", "share_of_atoms": 0.5, "formation_energy_eV_per_atom": -2.871, "structure_is_from": "the Materials Project"}, {"formula": "PuH2Cl", "space_group": "P-3m1", "share_of_atoms": 0.5, "formation_energy_eV_per_atom": -1.246, "structure_is_by_analogy": true}], "energy_above_that_mixture_meV_per_atom": 40}, "notes_on_the_results": {"notes": ["Through its 3 H and 6 Cl, La shares faces with 6 La. Through its 3 H and 6 Cl, Pu shares faces with 6 Pu.", "The strongest bonds, judged by their lengths, form layers, and the shortest contact between those is Cl–Cl at 3.68 Å.", "The formation energy is relative to double hcp La, distorted δ-Pu (not its usual form, antiferromagnetic in r²SCAN+rVV10, unlike the real metal), H₂ molecules and Cl₂ molecules.", "The magnetic order is undecided, since the states that were compared may fill their orbitals differently."]}, "run_times": {"relaxation_and_ground_state": ["The learned potential PET-OMat, first guess at the structure, which DFT may not use (8 atoms): 9 s on 4 vCPUs (AMD EPYC).", "r²SCAN+rVV10 single point, 4 runs (8 atoms, spin-polarised): from 45 s (192 k-points, light settings) to 3.1 min (400 k-points) on 4 vCPUs (Intel Xeon), summing to 6.3 min.", "r²SCAN+rVV10 single point, 5 runs (spin-polarised, light settings): from 23 s (16 atoms, 128 k-points) to 77 s (32 atoms, 64 k-points) on 16 vCPUs (Intel Xeon), summing to 3.6 min.", "r²SCAN+rVV10 relaxation, 7 runs (spin-polarised): from 28 s (8 atoms, 192 k-points, 2 steps) to 6.7 min (32 atoms, 32 k-points, 6 steps) on 16 vCPUs (Intel Xeon), summing to 21 min.", "r²SCAN+rVV10 single point with band energies, 3 runs (32 atoms, spin-polarised): from 1.9 min (24 k-points, bands at 12 k-points) to 6.6 min (144 k-points, bands at 63 k-points) on 16 vCPUs (Intel Xeon), summing to 13 min.", "r²SCAN+rVV10+SOC single point with band energies, 2 runs (32 atoms, 24 k-points): 19 min (bands at 12 k-points) and 60 min (with a search for the band edges over many further k-points) on 16 vCPUs (Intel Xeon).", "Together these used 31 vCPU-hours."]}}